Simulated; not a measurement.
{"formula": "La2In8Ga", "space_group": "P4/mmm", "property": "plasma frequency and Fermi velocity", "method": {"name": "r²SCAN", "program": "The DFT code and BoltzTraP2 26.3.1", "known_error": "In our tests on 28 metals, its plasma frequencies missed the measured ones by 13% in the median and were mostly too high, most of all in the magnets Fe and FeSn, at 1.7 and 2.6 times the measured."}, "notes": ["BoltzTraP2 interpolated the bands from 3150 irreducible k-points. The sums over the Fermi surface are at 300 K, without spin–orbit coupling. The plasma frequency is Drude's, unscreened. All electrons are taken to have one mean free path λ, which isn't calculated. Correlations that make electrons heavier are left out."], "structure": {"cell": {"a": 4.861, "c": 12.408}, "sites": [["La", "2g", 0, 0, 0.31], ["In", "2e", 0, 0.5, 0.5], ["In", "2h", 0.5, 0.5, 0.3148], ["In", "4i", 0, 0.5, 0.1263], ["Ga", "1a", 0, 0, 0]], "relaxed_in": "r²SCAN", "starting_structure": "a calculated one from the Alexandria database"}, "values": {"plasma_frequency_eV": 4.8, "rms_fermi_velocity_1e5_m_per_s": 7.46, "resistivity_times_mean_free_path_1e-16_ohm_m2": 17.5, "lowest_plasma_frequency_eV": 4.58, "highest_plasma_frequency_eV": 4.91, "resistivity_times_mean_free_path_along_best_axis_1e-16_ohm_m2": 17.3, "resistivity_times_mean_free_path_along_worst_axis_1e-16_ohm_m2": 18.0}, "ground_state": {"method": "r²SCAN", "program": "dft", "energy_above_hull_meV_per_atom": 45, "magnetic_order": "none"}, "notes_on_the_results": {"notes": ["The plasma frequency is 4.91 eV in the ab plane and 4.58 along c, with a root mean square of 4.80. On their own k-mesh, these sums have 0.42 states per eV and atom at the Fermi level.", "The resistivity times λ is 17.3 × 10⁻¹⁶ Ω m² in the ab plane and 18.0 along c, with a harmonic mean of 17.5."]}, "run_times": {"this_property": ["r²SCAN single point with band energies (11 atoms, 144 k-points, bands at 40 k-points): 22 s on 4 vCPUs (AMD EPYC).", "r²SCAN single point with band energies, 11 runs (11 atoms, 144 k-points): from 13 s (bands at 84 k-points) to 65 s (bands at 1,575 k-points) on 16 vCPUs (AMD EPYC), summing to 6.2 min.", "BoltzTraP2, band interpolation and Boltzmann transport, 6 runs (11 atoms, 5 bands): from 6 s (40 irreducible k-points) to 1.7 min (3,150 irreducible k-points) on 4 vCPUs (AMD EPYC), summing to 2.5 min.", "Together these used 1.8 vCPU-hours."]}}